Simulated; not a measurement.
{"formula": "Li6Ir2Ga", "space_group": "R-3m", "property": "plasma frequency and Fermi velocity", "method": {"name": "r²SCAN", "program": "The DFT code and BoltzTraP2 26.3.1", "known_error": "In our tests on 28 metals, its plasma frequencies missed the measured ones by 13% in the median and were mostly too high, most of all in the magnets Fe and FeSn, at 1.7 and 2.6 times the measured."}, "notes": ["BoltzTraP2 interpolated the bands from 226 irreducible k-points. The sums over the Fermi surface are at 300 K, without spin–orbit coupling. The plasma frequency is Drude's, unscreened. All electrons are taken to have one mean free path λ, which isn't calculated. Correlations that make electrons heavier are left out."], "structure": {"cell": {"a": 7.518, "c": 7.425}, "sites": [["Li", "18f", 0.3279, 0, 0], ["Ir", "6c", 0, 0, 0.1703], ["Ga", "3b", 0, 0, 0.5]], "relaxed_in": "r²SCAN", "starting_structure": "a calculated one from the Alexandria database"}, "values": {"plasma_frequency_eV": 5.51, "rms_fermi_velocity_1e5_m_per_s": 6.84, "resistivity_times_mean_free_path_1e-16_ohm_m2": 12.0, "lowest_plasma_frequency_eV": 3.09, "highest_plasma_frequency_eV": 8.47, "resistivity_times_mean_free_path_along_best_axis_1e-16_ohm_m2": 5.33, "resistivity_times_mean_free_path_along_worst_axis_1e-16_ohm_m2": 32.0}, "ground_state": {"method": "r²SCAN", "program": "dft", "energy_above_hull_meV_per_atom": 41, "magnetic_order": "none"}, "notes_on_the_results": {"notes": ["The plasma frequency is 3.09 eV in the ab plane and 8.47 along c, with a root mean square of 5.51. On their own k-mesh, these sums have 0.33 states per eV and atom at the Fermi level.", "The resistivity times λ is 32.0 × 10⁻¹⁶ Ω m² in the ab plane and 5.33 along c, with a harmonic mean of 12.0."]}, "run_times": {"this_property": ["r²SCAN single point with band energies (9 atoms, 432 k-points, bands at 72 k-points): 26 s on 4 vCPUs (Intel Xeon).", "r²SCAN single point with band energies, 2 runs (9 atoms, 432 k-points): 4 s (bands at 226 k-points) and 9 s (bands at 320 k-points) on 16 vCPUs (AMD EPYC).", "BoltzTraP2, band interpolation and Boltzmann transport, 2 runs (9 atoms, 3 bands): 4 s (72 irreducible k-points) and 5 s (226 irreducible k-points) on 4 vCPUs (AMD EPYC).", "Together these used 5.8 vCPU-minutes."]}}